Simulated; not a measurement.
{"formula": "C17H12N2O", "space_group": "P-1", "property": "effective masses", "method": {"name": "r²SCAN+rVV10 without spin–orbit coupling or phonons, as the bare bands' conductivity masses, averaged over each edge's carriers at 300 K", "program": "The DFT code and BoltzTraP2 26.3.1"}, "notes": ["A carrier's mass is the harmonic mean over directions.", "The distance to the next band is the least at one k-point, among the states within 0.1 eV of the edge.", "A density-of-states mass gives the effective density of states at 300 K, and can lie under the conductivity mass where a band isn't parabolic.", "Values are capped at 50 mₑ. A heavier mass is only rough, and the interpolation's noise can make it far too light.", "Coordinates of k are in the reciprocal axes of the conventional cell.", "The remaining notes are on the crystal's structure and ground state.", "In a crystal of molecules, the gap in r²SCAN+rVV10 was typically 35 to 45% narrower than by G₀W₀ in our tests."], "structure": {"cell": {"a": 6.569, "b": 9.601, "c": 10.144, "alpha": 101.88, "beta": 92.54, "gamma": 94.45}, "sites": [["C", "2i", -0.0177, 0.0827, 0.1799], ["C", "2i", 0.0173, 0.1876, 0.1057], ["C", "2i", 0.1442, 0.0109, 0.2171], ["C", "2i", 0.2139, 0.2217, 0.0685], ["C", "2i", 0.2308, 0.2385, 0.6143], ["C", "2i", 0.2321, 0.3029, 0.5053], ["C", "2i", 0.2427, 0.3232, 0.7451], ["C", "2i", 0.2462, 0.3291, 0.9821], ["C", "2i", 0.2461, 0.453, 0.5213], ["C", "2i", 0.2479, 0.5048, 0.3993], ["C", "2i", 0.2572, 0.4732, 0.7644], ["C", "2i", 0.259, 0.5366, 0.6537], ["C", "2i", 0.2637, 0.6406, 0.3751], ["C", "2i", 0.2643, 0.6553, 0.2387], ["C", "2i", 0.2823, 0.7696, 0.4737], ["C", "2i", 0.3408, 0.0435, 0.18], ["C", "2i", 0.3757, 0.1492, 0.106], ["H", "2i", 0.1081, 0.7585, 0.9279], ["H", "2i", 0.1703, 0.9444, 0.7917], ["H", "2i", 0.1249, 0.4016, 0.9921], ["H", "2i", 0.1163, 0.929, 0.2749], ["H", "2i", 0.2236, 0.1233, 0.6013], ["H", "2i", 0.2233, 0.237, 0.4043], ["H", "2i", 0.2353, 0.421, 0.3083], ["H", "2i", 0.267, 0.5394, 0.8652], ["H", "2i", 0.2701, 0.6522, 0.6705], ["H", "2i", 0.395, 0.391, 1.0053], ["H", "2i", 0.4661, -0.0134, 0.2087], ["H", "2i", 0.4722, 0.8262, 0.9256], ["O", "2i", 0.2392, 0.2505, 0.844], ["N", "2i", 0.2653, 0.664, 0.1264], ["N", "2i", 0.2976, 0.8773, 0.5513]], "relaxed_in": "r²SCAN+rVV10", "starting_structure": "a measured one from the Crystallography Open Database"}, "values": {"electron_mass_mₑ": 11, "electron_masses_by_direction_mₑ": {"at 6° from a": 6.8, "at 9° from c": 11, "at 3° from the normal to the ac plane": 48}, "electron_density_of_states_mass_mₑ": 9.6, "effective_density_of_conduction_states_at_300_K_per_cm3": 7.5e+20, "conduction_bottom_at": "near k = (0.17, −0.44, 0)", "distance_to_the_next_conduction_band_eV": 0.11, "hole_mass_mₑ": 3.1, "hole_masses_by_direction_mₑ": {"at 10° from c": 1.8, "at 8° from a": 2.6, "normal to the ac plane": "over 50"}, "hole_density_of_states_mass_mₑ": 3.6, "effective_density_of_valence_states_at_300_K_per_cm3": 1.7e+20, "valence_top_at": "Γ", "distance_to_the_next_valence_band_eV": 0.27}, "ground_state": {"method": "r²SCAN+rVV10", "program": "dft", "energy_above_hull_meV_per_atom": 268, "magnetic_order": "none"}, "notes_on_the_results": {"notes": ["Holes, whose edge lies at Γ: 1.75 mₑ at 10° from c, 2.61 at 8° from a and 88 normal to the ac plane, with a harmonic mean of 3.11. Their density-of-states mass, with all bands and valleys, is 3.64 mₑ. At the edge's own wavevector, the next band lies 0.42 eV lower. Among the states within 0.1 eV of the edge, that vertical distance falls to about 0.27 eV.", "The remaining notes are on the crystal's structure and ground state.", "Its volume ends 8% smaller than in the measured structure from which it began. The calculation leaves out thermal and zero-point expansion."], "on_the_method": {"known_error": "We have no test on crystals of molecules or on bands as narrow as its electrons' and holes', whose masses depend strongly on the functional, and whose real carriers often hop as small polarons."}}, "run_times": {"this_property": ["r²SCAN+rVV10 single point with band energies, 6 runs (64 atoms, 18 k-points): from 10 s (bands at 50 k-points) to 89 s (bands at 320 k-points) on 16 vCPUs, summing to 4.0 min.", "BoltzTraP2, band interpolation and Boltzmann transport (64 atoms, 4 bands, 324 irreducible k-points): 4 s on 4 vCPUs (Intel Xeon).", "Together these used 64 vCPU-minutes."]}}